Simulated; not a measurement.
{"formula": "Sc3Fe4P4", "space_group": "Immm", "property": "magnetic ground state among collinear orders", "method": {"name": "r²SCAN", "program": "dft", "known_error": "On metals of V to Ni other than oxides and halides in our tests, it told rightly whether a magnet has a net moment or is an antiferromagnet in 82 of 96, made strong magnets' net moments 14% too large on average, and gave moments to 13 of 22 that have no magnetic order. Its competing phases and elements may have used any of our builds. Put on one zero, their energies agreed within 0.13 meV per atom in nine of ten, but about one magnetic run in fifty ended in another state."}, "notes": ["The moments are spins alone, and a site's is that within a sphere whose radius is about 0.4 of its atom's shortest bond.", "r²SCAN puts the magnetic metals Cr, Fe and Co too low in energy beside many of their compounds, so one that has been made can seem unstable, most of all where that element is among its competing phases.", "Plain r²SCAN's moments in the antiferromagnetic metals that we tested were about right where the measured ones are large, but 1 to 2 μB too high where those are about 2 μB or less. Plain r²SCAN also gives moments, small or large, to many metals that have no magnetic order."], "caution": "Some of these results are doubtful; see the notes after them.", "structure": {"cell": {"a": 3.539, "b": 6.92, "c": 12.552}, "sites": [["Sc", "2a", 0, 0, 0], ["Sc", "4j", 0.5, 0, 0.3847], ["Fe", "8l", 0, 0.3006, 0.3209], ["P", "4h", 0, 0.2143, 0.5], ["P", "4i", 0, 0, 0.2243]], "relaxed_in": "r²SCAN", "starting_structure": "a calculated one from the Open Quantum Materials Database"}, "values": {"magnetic_order": "antiferromagnetic", "kind_of_order_is_decided_in_this_method": true, "net_moment_μB_per_formula_unit": 0.0, "site_moments_μB": {"Fe": [2.21, -2.21]}, "list_of_orders": [{"order": "the ground state's order (spins opposed in none of the Fe–Fe pairs at 2.61 Å, all at 2.72 Å and all at 4.54 Å)", "energy_meV_per_magnetic_atom": -12.4}, {"order": "spins opposed in none of the Fe–Fe pairs at 2.61 Å, none at 2.72 Å and all at 4.54 Å", "energy_meV_per_magnetic_atom": -8.3}, {"order": "parallel spins", "energy_meV_per_magnetic_atom": 0}, {"order": "spins opposed in none of the Fe–Fe pairs at 2.61 Å, all at 2.72 Å and none at 4.54 Å", "energy_meV_per_magnetic_atom": 13.0}, {"order": "spins opposed in all of the Fe–Fe pairs at 2.61 Å, all at 2.72 Å and all at 4.54 Å", "energy_meV_per_magnetic_atom": 125}]}, "ground_state": {"method": "r²SCAN", "program": "dft", "energy_above_hull_meV_per_atom": 73}, "notes_on_the_results": {"notes": ["By their coarse meshes of k-points, the list's energies can be several meV off.", "Spins are parallel out to 2.61 Å, and opposed in all of the Fe–Fe pairs at 2.76 Å and in none at 3.54 Å.", "This is the lowest state found from 18 collinear starts. The list's distances and energies, per Fe, are from rougher runs with fewer k-points, on the structure relaxed from parallel spins. With the two compared states relaxed and with the full k-points, this state lies 28 meV per Fe below parallel spins. The list leaves out further states, from +62 up.", "This order ends lower than in the list, after a relaxation that strains the crystal by up to 1.3%."]}}